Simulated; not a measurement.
{"formula": "La2SbS5Br", "space_group": "Pnma", "property": "elastic stiffness", "method": {"name": "r²SCAN, from the stresses under small strains with the atoms relaxed, at 0 K", "program": "dft", "known_error": "In our tests of r²SCAN on semiconductors and insulators without moments, the bulk modulus was typically 6% from the measured one (167 crystals), and the shear modulus 4%, mostly too high (57)."}, "notes": ["The values leave out spin–orbit coupling.", "The remaining notes are on the crystal's structure and ground state.", "The gap in r²SCAN is typically 20 to 30% too narrow, by our tests."], "caution": "Some of these results are doubtful; see the notes after them.", "structure": {"cell": {"a": 9.002, "b": 5.473, "c": 18.072}, "sites": [["La", "4c", 0.1588, 0.25, 0.2003], ["La", "4c", 0.226, 0.25, 0.469], ["Sb", "4c", 0.0144, 0.25, 0.6674], ["S", "4c", 0.28, 0.25, 0.6413], ["S", "4c", 0.4269, 0.25, 0.9578], ["S", "4c", 0.4841, 0.25, 0.1556], ["S", "8d", 0.1513, 0.56, 0.827], ["Br", "4c", 0.0988, 0.25, 0.0285]], "relaxed_in": "r²SCAN", "starting_structure": "a calculated one from the Materials Project"}, "values": {"bulk_modulus_GPa": null, "shear_modulus_GPa": null, "young_modulus_GPa": null, "poisson_ratio": null, "elastically_stable": null, "elastic_constants_GPa": null, "density_g_per_cm3": 4.77}, "ground_state": {"method": "r²SCAN", "program": "dft", "energy_above_hull_meV_per_atom": 0, "magnetic_order": "none"}, "notes_on_the_results": {"notes": ["A strain of about 1% moves atoms by up to 0.22 Å, and that cell ends about 5 meV per atom below the relaxed crystal. So the crystal is unstable, or only a small barrier keeps it from a lower structure, and there are no reliable elastic constants. Atoms of the site Sb move furthest, one of them roughly along b, under the strain ε₃ = −1%, ε₆ = +1.5% (x along a and y in the plane of a and b).", "A linear fit to the stresses all the same gives, in GPa, C₁₁ = 95.6, C₁₂ = 26.3, C₁₃ = 39.7, C₂₂ = 103, C₂₃ = 27.5, C₃₃ = 84.4, C₄₄ = 0.5, C₅₅ = 26.9, C₆₆ = 18.9 (atoms relaxed under strains of about 1%, x along a and y in the plane of a and b). Hill's mean of those gives a bulk modulus of 52.2 GPa and a shear modulus of 12.1 GPa. These numbers may be far off, and don't count as results.", "That fit includes the lower structure's stress, so its numbers aren't this crystal's."]}, "run_times": {"this_property": ["r²SCAN relaxation in a fixed cell for the elastic constants, 6 runs (36 atoms, 24 k-points): from 28 s (5 steps) to 88 s (8 steps) on 16 vCPUs (AMD EPYC), summing to 5.6 min."]}}